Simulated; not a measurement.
{"formula": "C7H8FNO2S", "space_group": "P2_1/c", "property": "refractive index and optical absorption", "method": {"name": "r²SCAN+rVV10 by independent particles, moved to HSE06's gap, without excitons, local fields, phonons or spin–orbit coupling", "program": "dft", "known_error": "In our tests on three crystals of molecules or rare-gas atoms the refractive index was 6 to 9% too high, partly because their relaxed cells are denser than the measured ones."}, "notes": ["Local fields, which are strong in a molecule or a molecular ion, would lower the index most along its bonds, and can halve the birefringence, though they hardly changed a carbonate's.", "The onsets rest on HSE06's gap, which is too narrow in such crystals, and leave out excitons, which lower a real edge and so take back much of that error, or reverse it. In our two tests, that gap lay 0.3 and 0.4 eV above the measured edge of absorption.", "The remaining notes are on the crystal's structure and ground state.", "In a crystal of molecules, the gap in r²SCAN+rVV10 was typically 35 to 45% narrower than by G₀W₀ in our tests."], "values": {"refractive_index_at_long_wavelengths": 1.7, "electronic_permittivity": 2.88, "refractive_index_at_589_nm": 1.73, "refractive_index_at_589_nm_by_polarisation": {"at 39° from c": 1.63, "along b": 1.71, "at 49° from a": 1.85}, "birefringence_at_long_wavelengths": 0.2, "birefringence_at_589_nm": 0.221, "abbe_number": 29, "onset_of_direct_absorption_at_1_per_μm_eV": 4.91, "onset_above_band_gap_eV": 0.07, "onset_of_direct_absorption_at_10_per_μm_eV": 5.13, "direct_absorption_at_589_nm_per_μm": 0, "efficiency_of_an_ideal_solar_cell_0.5_μm_thick_by_direct_absorption_percent": 0.0}, "structure": {"cell": {"a": 16.285, "b": 4.982, "c": 9.811, "beta": 99.96}, "sites": [["C", "4e", 0.0797, -0.0001, 0.4065], ["C", "4e", 0.2791, 0.5435, 0.8719], ["C", "4e", 0.2999, 0.6901, -0.006], ["C", "4e", 0.3283, 0.1727, 0.3456], ["C", "4e", 0.3699, 0.6203, 0.09], ["C", "4e", 0.3973, 0.2474, 0.4415], ["C", "4e", 0.4161, 0.0999, 0.5623], ["H", "4e", 0.0254, 0.1305, 0.4011], ["H", "4e", 0.0621, 0.7113, 0.9058], ["H", "4e", 0.1254, 0.0482, 0.4981], ["H", "4e", 0.1936, 0.686, 0.2683], ["H", "4e", 0.2614, 0.6419, 0.5145], ["H", "4e", 0.3118, 0.2815, 0.2492], ["H", "4e", 0.3877, 0.7325, 0.1851], ["H", "4e", 0.4361, 0.0851, 0.9226], ["O", "4e", 0.0676, 0.5314, 0.6381], ["O", "4e", 0.1479, 0.1547, 0.7613], ["N", "4e", 0.2088, 0.6147, 0.7705], ["S", "4e", 0.1229, 0.0668, 0.258], ["F", "4e", 0.4822, 0.176, 0.6576]], "relaxed_in": "r²SCAN+rVV10", "starting_structure": "a measured one from the Crystallography Open Database"}, "ground_state": {"method": "r²SCAN+rVV10", "program": "dft", "energy_above_hull_meV_per_atom": 271, "magnetic_order": "none"}, "notes_on_the_results": {"notes": ["Every transition is moved up by 0.86 eV, which makes the least direct gap 4.84 eV, as in HSE06. That is also its band gap.", "The transition across r²SCAN+rVV10's least direct gap, at Γ, is forbidden or nearly so: its Kane energy 2|p|²/m is under 0.01 eV. The first transition at that point whose mean Kane energy is 1 eV or more lies 0.09 eV higher.", "Some polarisation reaches 1 per μm at 4.89 eV, and at 5.09 eV all of them do, a spread of 0.21 eV. The first polarisation lies along b and the last nearly perpendicular to the ab plane, 90° apart.", "Up to 12 eV, the mean ε₂, smoothed by 0.1 eV, has peaks of 2.7 at 5.4 eV and 5.0 at 5.9 eV.", "The remaining notes are on the crystal's structure and ground state.", "Its volume ends 10% smaller than in the measured structure from which it began. The calculation leaves out thermal and zero-point expansion."]}, "run_times": {"this_property": ["HSE06 single point with band energies (80 atoms, 8 k-points, bands at 5 k-points): 43 s on 32 vCPUs (Intel Xeon).", "r²SCAN+rVV10 single point with independent-particle optics (80 atoms, 24 k-points, 12-point k-mesh for the optics, 323 bands, k·p interpolation between the k-points): 57 s on 16 vCPUs (Intel Xeon).", "r²SCAN+rVV10 single point with independent-particle optics (80 atoms, 24 k-points, 1 k-point for the optics, 120 empty bands): 25 s on 16 vCPUs (AMD EPYC).", "Together these used 45 vCPU-minutes."]}}